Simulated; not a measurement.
{"formula": "La2NiSnO6", "space_group": "R-3", "property": "band gap", "method": {"name": "HSE06, without phonons or spin–orbit coupling, but for the values that name the coupling", "program": "dft", "known_error": "In our tests on 44 magnetic insulators of 3d metals, HSE06 missed the measured gap, mostly an edge of absorption, by 0.7 eV on average, and was usually too wide."}, "notes": ["Whether the gap is direct is judged in the zone of the magnetic cell, which is twice as large as the crystal's primitive cell and folds its bands.", "Excitations within a partly filled d shell can absorb light far below this gap.", "That is with the moments along c, and is only an estimate, since a magnet's band edges may be other states in the two methods.", "The remaining notes are on the crystal's structure and ground state.", "r²SCAN+U can choose the wrong magnetic order, or give one to a crystal that really has none."], "caution": "The crystal's structure or ground state is in some doubt; see the notes after the results.", "structure": {"cell": {"a": 5.72, "c": 13.615}, "sites": [["La", "6c", 0, 0, 0.249], ["Ni", "3a", 0, 0, 0], ["Sn", "3b", 0, 0, 0.5], ["O", "18f", 0.0032, 0.4174, 0.2503]], "relaxed_in": "r²SCAN+U (U = 2.4 eV on Ni)", "starting_structure": "a calculated one from the Alexandria database"}, "values": {"band_gap_eV": 4.75, "gap_type": "direct", "least_direct_gap_eV": 4.75, "band_gap_with_spin_orbit_eV": 4.75, "sizes_of_the_largest_moments_within_atomic_spheres_μB": {"Ni": 1.72}}, "ground_state": {"method": "r²SCAN+U", "program": "dft", "energy_above_hull_meV_per_atom": 20, "band_gap_eV": 3.66, "band_gap_with_spin_orbit_eV": 3.65, "magnetic_order": "antiferromagnetic"}, "notes_on_the_results": {"notes": ["Spin–orbit coupling doesn't change the gap in r²SCAN+U on this structure, and so is taken not to change HSE06's.", "The remaining notes are on the crystal's structure and ground state.", "Another structure of this formula, one from Alexandria in space group P2_1/c, lies 16 meV per atom below the crystal.", "In rougher runs, whose k-points may differ, another magnetic order lies only 0.4 meV per Ni above the one that is given, and has a gap in r²SCAN+U that is about 0.4 eV wider."]}, "run_times": {"this_property": ["HSE06 single point with band energies (20 atoms, 24 k-points, bands at 5 k-points, spin-polarised): 60 s on 16 vCPUs (AMD EPYC)."]}}